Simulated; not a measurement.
{"formula": "Ir3PtGa4", "space_group": "P4/mmm", "property": "electric field gradients and quadrupole couplings", "method": {"name": "r²SCAN", "program": "dft", "known_error": "These runs use's own PAW data, which differ from the ground state's."}, "notes": ["The gradients are for atoms at rest. Vzz is the tensor's principal value of largest size. A coupling is the size of eQVzz/h, for the isotope's tabulated quadrupole moment Q (Stone, IAEA, INDC(NDS)-0833, 2021). A site's number counts its element's sites in the structure's order.", "Spin–orbit coupling is left out, which can move the gradients at and beside Ir and Pt. In our tests it moved some heavy elements' by next to nothing, and Bi's in Bi₂Se₃ by over half.", "We haven't compared a gradient at Pt with measurement, so the known error doesn't cover it."], "caution": "Some of these results are doubtful; see the notes after them.", "structure": {"cell": {"a": 2.904, "c": 13.415}, "sites": [["Ir", "1a", 0, 0, 0], ["Ir", "2g", 0, 0, 0.245], ["Pt", "1b", 0, 0, 0.5], ["Ga", "2h", 0.5, 0.5, 0.1218], ["Ga", "2h", 0.5, 0.5, 0.3659]], "relaxed_in": "r²SCAN", "starting_structure": "a calculated one from the Alexandria database"}, "values": {"sites": {"Ir1": {"Vzz_1e21_V_per_m2": 16.8, "asymmetry": 0.0, "Vzz_axis": "along c", "isotope": "191Ir", "quadrupole_coupling_size_MHz": 332, "highest_NQR_line_MHz": 166}, "Ir2": {"Vzz_1e21_V_per_m2": 15.8, "asymmetry": 0.0, "Vzz_axis": "along c", "isotope": "191Ir", "quadrupole_coupling_size_MHz": 311, "highest_NQR_line_MHz": 156}, "Pt": {"Vzz_1e21_V_per_m2": 8.96, "asymmetry": 0.0}, "Ga1": {"Vzz_1e21_V_per_m2": -1.86, "asymmetry": 0.0, "isotope": "69Ga", "quadrupole_coupling_size_MHz": 7.7, "highest_NQR_line_MHz": 3.85}, "Ga2": {"Vzz_1e21_V_per_m2": -2.06, "asymmetry": 0.0, "isotope": "69Ga", "quadrupole_coupling_size_MHz": 8.53, "highest_NQR_line_MHz": 4.26}}}, "ground_state": {"method": "r²SCAN", "program": "dft", "energy_above_hull_meV_per_atom": 49, "magnetic_order": "none"}, "notes_on_the_results": {"notes": ["By Löwdin's projections in the DFT code, Ir1's d orbitals hold 8.16 electrons, and dxy + dx²−y² − (dxz + dyz)/2 − dz² is −0.06, with z along the axis of Vzz; Ir2's d orbitals hold 8.15 electrons, and dxy + dx²−y² − (dxz + dyz)/2 − dz² is −0.09, with z along the axis of Vzz. These counts move charge from anions to cations, so they compare only between sites with like neighbours, and to about 0.03 electron. A positive imbalance makes Vzz more positive, but uneven p orbitals, which aren't counted, often outweigh it.", "The gradient at Pt is what is left of large parts that cancel.", "The gradient at Ir1 and Ir2 is less sure than the known error says.", "At Pt, Ga1 and Ga2, a coarser mesh of k-points may change the gradient by up to a quarter, or by 0.04 × 10²¹ V/m² where it is small."]}, "run_times": {"this_property": ["r²SCAN single point with electric field gradients (8 atoms, 3,528 k-points): 56 s on 4 vCPUs (Intel Xeon).", "r²SCAN single point with electric field gradients on a coarser k-mesh as a check (8 atoms, 1,734 k-points): 51 s on 4 vCPUs (Intel Xeon).", "r²SCAN single point (8 atoms, 864 k-points): 24 s on 4 vCPUs (AMD EPYC).", "Together these used 8.7 vCPU-minutes."]}}